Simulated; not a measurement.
{"formula": "DyVO4", "space_group": "I4_1/amd", "property": "the elastic constants, and the bulk, shear and Young's moduli", "method": {"name": "small strains, starting from the crystal as relaxed in LDA", "program": "our DFT code", "run_in": "LDA", "as_run": ["Our DFT code strained the relaxed crystal, in LDA."], "in_general": "The cell is strained slightly along each independent direction, its atoms are relaxed, and the elastic constants are read from the stresses, in the ground state's own method and magnetic order. The moduli are Hill's means for a dense polycrystal at 0 K. They say how a perfect crystal gives at first, and nothing of when it yields or breaks. Our DFT code, VASP or ABINIT gives the forces and stresses, and our own scripts fit the constants to them. Outside our DFT code they also relax the atoms, and they correct VASP's stress for its cutoff.", "caveats": ["Our PAW files hold the 4f electrons of Dy in the core, as those of a trivalent ion, so its 4f moments and levels are left out unless a method treats that shell by name."]}, "notes": ["Our DFT code strained the relaxed crystal, in LDA."], "caution": "Some of these results are doubtful; see the notes after them.", "values": {"bulk_modulus_in_GPa": 157, "shear_modulus_in_GPa": 55, "Young's_modulus_in_GPa": 147}, "structure": {"origin_choice": 2, "cell": {"a": 7.033, "c": 6.173}, "sites": [["Dy", "4a", 0, 0.75, 0.125], ["V", "4b", 0, 0.25, 0.375], ["O", "16h", 0, 0.0651, 0.199]], "relaxed_in": "LDA", "starting_structure": "a measured one from the Crystallography Open Database"}, "notes_on_the_results": {"notes": ["Elastic constants in GPa (atoms relaxed under strains of about 1%, x along a and y in the plane of a and b): C₁₁ = 287, C₁₂ = 59.1, C₁₃ = 96.7, C₃₃ = 353, C₄₄ = 47.9, C₆₆ = 16.9.", "A polycrystal, by Hill's mean: bulk modulus 157 GPa, shear modulus 54.8 GPa, Young's modulus 147 GPa, Poisson's ratio 0.34. The crystal is so anisotropic that the mean is only a rough guide, since Reuss's and Voigt's bounds put the shear modulus between 42.0 and 67.5 GPa."]}, "run_times": {"this_calculation": ["Our DFT code, LDA relaxation in a fixed cell for the elastic constants, 4 runs (12 atoms, 5×5×5 k-mesh): from 10 s (4 steps) to 36 s (6 steps) on 4 vCPUs, summing to 85 s."]}}